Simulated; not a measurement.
{"formula": "Na2LiAgSe2", "space_group": "Ibam", "property": "orbital make-up of the electronic states", "method": {"name": "r²SCAN, with Löwdin's projections of the states", "program": "our DFT code", "known_error": "In our tests on 61 crystals, our DFT code and VASP agreed within 0.05 eV on a centre and 1 point on a share nine times in ten, but another choice of orbitals often changes a share by 10 to 60% of itself, and typically moves a centre by 0.1 eV, or by 0.3 for an early metal's d and 0.7 for a metal's p."}, "notes": ["Our DFT code projects the states on free atoms' orbitals, made orthogonal by Löwdin's method, and our own script averages over energy, so counts and shares are approximate.", "A shell's centre is the mean energy of the middle 80% of its filled states, over all its element's atoms, and its marks are the means around their 10% and 90% points. Its count includes its share of the bonds, so a formally empty shell has one too.", "Energies are from the valence-band top, and states are counted down to −12 eV, or −17 for Se 4p. A shell may have gaps between its marks, so its centre is a mean and needn't be a level. Weight in a distant band can pull a mark far out, and the centre too.", "The shares of the highest filled and the lowest empty state are means over any states that are degenerate with them. Those within 0.3 eV can differ, since a flatter band nearby can outweigh that state.", "These states are calculated without spin–orbit coupling, which would split Se 4p.", "The remaining notes are on the crystal's structure and ground state.", "r²SCAN puts Cu's and Ag's filled d levels too high, so such a compound's gap is typically 0.6 to 1.1 eV too narrow, and can close."], "caution": "Some of these results are doubtful; see the notes after them.", "structure": {"cell": {"a": 5.99, "b": 14.08, "c": 5.941}, "sites": [["Na", "8j", 0.2333, 0.3265, 0], ["Li", "4a", 0, 0, 0.25], ["Ag", "4b", 0.5, 0, 0.25], ["Se", "8j", 0.2289, 0.1179, 0]], "relaxed_in": "r²SCAN", "starting_structure": "a calculated one from the Alexandria database"}, "values": {"filled_shells": {"Ag 4d": {"electrons_per_atom": 9.9, "centre_eV": -3.65, "lower_mark_eV": -4.4, "upper_mark_eV": -1.7}, "Se 4p": {"electrons_per_atom": 5.2, "centre_eV": -1.97, "lower_mark_eV": -4.0, "upper_mark_eV": -0.6}}, "shares_within_0.3_eV_of_the_valence_band_top_percent": {"Se 4p": 83, "Ag 4d": 15, "the rest": 2}, "shares_within_0.3_eV_of_the_conduction_band_bottom_percent": {"Se 4p": 15, "the rest": 85}, "shares_of_the_highest_filled_state_percent": {"Se 4p": 84, "Ag 4d": 15, "the rest": 1}, "shares_of_the_lowest_empty_state_percent": {"Se 4p": 8, "the rest": 91}}, "ground_state": {"method": "r²SCAN", "program": "our DFT code", "energy_above_hull_meV_per_atom": 0, "magnetic_order": "none"}, "notes_on_the_results": {"notes": ["The rest of the states lies in shells that aren't named, such as most elements' outer s, or in no orbital, as between the atoms. At the conduction-band bottom it is so large that the named shells are a poor description. Most metals' empty p shells aren't projected on, so their neighbours' counts and shares take in part of that weight."]}, "run_times": {"this_property": ["Our DFT code, r²SCAN single point with density of states (12 atoms, 5×5×5 k-mesh, 10×10×10 k-mesh for the density of states): 17 s on 16 vCPUs (AMD EPYC)."]}}